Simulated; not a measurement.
{"formula": "Ni3SnS4", "space_group": "C2", "property": "orbital make-up of the electronic states", "method": {"name": "r²SCAN, with Löwdin's projections of the states", "program": "our DFT code", "known_error": "In our tests on 61 crystals, our DFT code and VASP agreed within 0.05 eV on a centre and 1 point on a share nine times in ten, but another choice of orbitals often changes a share by 10 to 60% of itself, and typically moves a centre by 0.1 eV, or by 0.3 for an early metal's d and 0.7 for a metal's p."}, "notes": ["Our DFT code projects the states on free atoms' orbitals, made orthogonal by Löwdin's method, and our own script averages over energy, so counts and shares are approximate.", "A shell's centre is the mean energy of the middle 80% of its filled states, over all its element's atoms, and its marks are the means around their 10% and 90% points. Its count includes its share of the bonds, so a formally empty shell has one too.", "Energies are from the Fermi level, and states are counted down to −12 eV, or −17 for Sn 5s, Sn 5p and S 3p. A shell may have gaps between its marks, so its centre is a mean and needn't be a level. Weight in a distant band can pull a mark far out, and the centre too.", "Densities of states are of both spins, and are converged to about 5%, except beside narrow peaks and in dips. Those at the Fermi level are averaged over about 0.1 eV, so beside a steep edge they take in its tail.", "The rest of the states lies in shells that aren't named, such as most elements' outer s, or in no orbital, as between the atoms. Most metals' empty p shells aren't projected on, so their neighbours' counts and shares take in part of that weight.", "These states are calculated without spin–orbit coupling, which would split Sn 5p."], "caution": "The crystal's structure or ground state is in some doubt; see the notes after the results.", "structure": {"cell": {"a": 11.624, "b": 5.326, "c": 5.236, "beta": 116.05}, "sites": [["Ni", "2a", 0, 0, 0], ["Ni", "4c", 0.2389, 0.0097, 0.7422], ["Sn", "2b", 0, 0.5023, 0.5], ["S", "4c", 0.135, 0.7664, 0.9124], ["S", "4c", 0.1358, 0.2397, 0.3514]], "relaxed_in": "r²SCAN", "starting_structure": "a calculated one from the Open Quantum Materials Database"}, "values": {"filled_shells": {"Ni 3d": {"electrons_per_atom": 8.7, "centre_eV": -2.14, "lower_mark_eV": -4.7, "upper_mark_eV": -0.7}, "Sn 5s": {"electrons_per_atom": 1.3, "centre_eV": -8.53, "lower_mark_eV": -14.9, "upper_mark_eV": -2.3}, "Sn 5p": {"electrons_per_atom": 2.0, "centre_eV": null, "lower_mark_eV": null, "upper_mark_eV": -1.5}, "S 3p": {"electrons_per_atom": 4.7, "centre_eV": -4.82, "lower_mark_eV": -6.8, "upper_mark_eV": -1.6}}, "states_at_the_fermi_level_per_eV_per_atom": 0.19, "mean_states_per_eV_per_atom_in_ranges_from_the_fermi_level": {"−1.5 to 0 eV": 0.89, "−0.3 to 0 eV": 0.49, "0 to 0.3 eV": 0.55, "0 to 1.5 eV": 0.46}, "shares_at_the_fermi_level_percent": {"Ni 3d": 69, "S 3p": 22, "Sn 5p": 2, "Sn 5s": 1, "the rest": 7}, "states_at_the_fermi_level_per_eV_per_atom_of_its_element": {"Ni 3d": 0.34, "Sn 5s": 0.013, "Sn 5p": 0.032, "S 3p": 0.082}}, "ground_state": {"method": "r²SCAN", "program": "our DFT code", "energy_above_hull_meV_per_atom": 92, "magnetic_order": "antiferromagnetic", "kind_of_order_is_decided_in_this_method": false}, "notes_on_the_results": {"notes": ["Part of Sn 5p lies far down, among the s bands, which pull its lower mark down to −14.4 eV, and can pull its centre too, which comes out at −6.47 eV, so neither is given as a value.", "Within 1.5 eV of the Fermi level the density of states, per eV and atom and averaged over about 0.1 eV, is highest (1.25) at −1.35 eV. It stays above half of that from −2.78 to −0.18 eV, which reaches beyond those 1.5 eV. Within 1.5 eV of the Fermi level it is lowest (0.19) at the Fermi level.", "The remaining notes are on the crystal's structure and ground state.", "The crystal's relaxation began in space group I-42m with 8 atoms in the primitive cell, and didn't keep that symmetry.", "The magnetic order is undecided, since the lowest states are too close to rank with confidence. DFT often gives a metal weak moments that the real one lacks, so this one's may not be real.", "The ground state's bands, in r²SCAN, touch or overlap only slightly, and that functional can close a real gap."]}, "run_times": {"this_property": ["Our DFT code, r²SCAN single point with density of states (16 atoms, 8×8×8 k-mesh, 14×14×14 k-mesh for the density of states, spin-polarised): 5.6 min on 16 vCPUs (AMD EPYC)."]}}